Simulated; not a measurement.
{"formula": "Ti2Co2In", "space_group": "Immm", "property": "magnetocrystalline anisotropy and orbital moments", "method": {"name": "r²SCAN with spin–orbit coupling, in the projected form, by second variation, summed by tetrahedra", "program": "dft", "known_error": "On 20 ferromagnetic metals in our tests, given their measured structures and orders, it had the measured easy direction for 16 and the anisotropy constant within a factor of two for 10, but another order can reverse its sign. r²SCAN has no unique form for spins that can tilt. On 60 random magnets with small cells, in the DFT code but with smearing, older PAW data and coarser k-meshes, the spin–orbit part in its multicollinear form, which we trust less, differed from the projected form's by a median of 21%, and had the other sign for 6. In the projected form, second variation came within 10% of self-consistent runs for 56 of the 58 of those that had both."}, "notes": ["The anisotropy is for 0 K, and includes the dipolar energy. We haven't tested the orbital moments against measurements.", "The remaining notes are on the crystal's structure and ground state.", "r²SCAN puts the magnetic metals Cr, Fe and Co too low in energy beside many of their compounds, so one that has been made can seem unstable, most of all where that element is among its competing phases.", "r²SCAN can give a metal moments that are too large, or that the real one lacks, and can choose the wrong order."], "caution": "The crystal's structure or ground state is in some doubt; see the notes after the results.", "values": {"anisotropy_constant_MJ_per_m3": 0.19, "anisotropy_energy_meV_per_magnetic_atom": 0.046, "easy_axis": "c", "hard_axis": "b", "direction_is_clear_of_the_k_point_error": true, "orbital_moments_μB": {"spins along c": {"Ti": 0.0, "Co": 0.056}, "spins along a": {"Ti": -0.01, "Co": 0.044}}}, "structure": {"cell": {"a": 4.314, "b": 5.165, "c": 6.762}, "sites": [["Ti", "4i", 0, 0, 0.2911], ["Co", "4g", 0, 0.2896, 0], ["In", "2b", 0, 0.5, 0.5]], "relaxed_in": "r²SCAN", "starting_structure": "a guess, made by putting other elements into a structure that a learned potential had relaxed, and scaling its cell"}, "ground_state": {"method": "r²SCAN", "program": "dft", "energy_above_hull_meV_per_atom": 202, "magnetic_order": "antiferromagnetic"}, "notes_on_the_results": {"notes": ["In the calculated order, spins are parallel out to 2.99 Å, and opposed in all of the Co–Co pairs at 4.03 Å and in none at 4.31 Å. The real crystal's pattern can be another.", "Spin–orbit coupling is added to the collinear state by second variation. In r²SCAN the spin moments within atomic spheres are Ti ±0.25, Co ±1.21 μB.", "The easiest direction is c. Spins along a cost 0.046 meV per magnetic atom more, and along b, the hardest, 0.062. The barrier between the first two is K = 0.194 MJ/m³, to within about 0.005 from the k-points and how they are summed.", "In meV per magnetic atom, the energy along a less that along c is made of +0.058 from spin–orbit coupling in second variation with smearing, +0.003 from removing the smearing and −0.015 from the dipolar fields between the atoms (without a sample's shape). Half the change in each element's spin–orbit energy is Ti −0.005, Co +0.066, In −0.003. That splits what two elements cause together equally between them, and would add up to the first part if second order were exact.", "Orbital moments are means over a site's atoms, projected on orthogonalised (Löwdin) atomic orbitals, in second variation, and positive where parallel to the atom's spin.", "The dipolar part is summed over the spin density of the run without spin–orbit coupling. It leaves out each atom's field on itself, taking an atom to be all the points that lie nearest to it. With touching spheres as the atoms, it would be −0.017 meV per magnetic atom, in place of −0.015.", "In its projected form, r²SCAN sees the spin density only along the direction that is being tested, so a tilt of the spins away from that direction has no exchange field.", "The finest k-mesh has 2,592 points. The directions' energies are summed on it by tetrahedra, which have no smearing but converge more slowly with the k-mesh. The density, the spin and orbital moments and the elements' shares have a Gaussian smearing of 0.1 eV. The PAW data and the cutoff, of 561 eV, are the defaults of the DFT code.", "The remaining notes are on the crystal's structure and ground state.", "Another structure of this formula, one built by analogy with a form of Ti₂Ni₂In, in space group P4/mbm, lies 107 meV per atom below the crystal."]}, "run_times": {"this_property": ["r²SCAN single point (10 atoms, 324 k-points, spin-polarised): 30 s on 4 vCPUs (Intel Xeon).", "NumPy and SciPy, dipolar sum over the spin density: 4 s on 4 vCPUs (Intel Xeon).", "r²SCAN single point with force-theorem magnetic anisotropy, continued from the converged state (10 atoms, 324 k-points, 2,592-point k-mesh for the non-self-consistent bands, spin-polarised): 7.6 min on 4 vCPUs (Intel Xeon).", "Together these used 33 vCPU-minutes."]}}